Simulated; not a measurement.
{"material": "amorphous Si₅₆Mg₃₂Y₁₂ oxide", "nominal_atomic_percent": {"Mg": 12.21, "O": 61.83, "Si": 21.37, "Y": 4.58}, "how_its_cells_were_made": "The learned potential PET-MAD-S 1.6 cooled 6 melts of about 98 atoms (starting temperature 3400 to 4100 K) at 76 to 90 K/ps, with its pressure corrected to DFT's, to 45% of their starting temperature, and then to 300 K in a few ps. VASP, in r²SCAN+rVV10 without spin, then relaxed each glass's atoms and volume at 0 K. Springs kept the hot anions from pairing. So fast a quench leaves more disorder than a real glass has, and the composition may really crystallise or unmix.", "cell": "Number 3 of 6. One cell's values scatter about the glass's.", "atoms_in_the_cell": {"Mg": 12, "O": 63, "Si": 21, "Y": 6}, "structure": {"method": "A learned potential's quench, last relaxed in r²SCAN+rVV10 by our DFT code.", "cubic_cell_side_angstrom": 10.992, "positions_angstrom": {"Mg": [[4.53, 3.57, 8.36], [8.68, 9.49, 5.24], [0.8, 6.96, 5.7], [0.44, 3.88, 6.06], [2.89, 7.96, 1.82], [8.61, 5.4, 10.51], [8.74, 2.98, 4.8], [1.35, 9.79, 4.58], [4.52, 9.74, 10.97], [5.88, 4.08, 4.12], [4.07, 4.48, 1.94], [8.24, 7.82, 1.51]], "O": [[9.71, 10.78, 6.51], [7.82, 0.03, 4.23], [2.19, 6.52, 10.43], [5.08, 2.53, 10.19], [9.78, 6.8, 2.61], [6.31, 6.1, 7.13], [6.88, 2.46, 4.41], [5.56, 0.63, 5.77], [5.1, 9.16, 4.31], [7.78, 9.39, 7.16], [5.48, 0.01, 9.65], [0.3, 4.26, 1.76], [10.7, 0.02, 4.1], [4.16, 7.45, 7.02], [8.44, 5.41, 8.32], [9.47, 9.22, 2.34], [4.66, 5.52, 10.38], [1.22, 0.26, 6.13], [10.33, 2.24, 5.7], [3.91, 9.75, 1.96], [6.5, 3.62, 8.13], [10.86, 0.04, 0.49], [3.89, 4.08, 3.84], [2.17, 8.29, 8.46], [3.73, 10.0, 7.17], [5.93, 3.85, 1.98], [10.41, 8.16, 4.69], [2.67, 4.27, 0.56], [1.13, 8.59, 2.75], [1.83, 5.42, 5.15], [3.02, 10.83, 4.1], [8.45, 0.69, 0.11], [2.62, 8.95, 0.07], [3.22, 0.53, 10.63], [6.81, 5.98, 0.71], [2.89, 4.43, 8.81], [7.7, 0.75, 8.09], [1.77, 2.06, 1.68], [10.25, 1.45, 9.19], [9.93, 4.45, 4.02], [3.99, 1.6, 8.12], [9.42, 2.43, 2.71], [7.51, 7.98, 4.83], [8.91, 3.46, 10.06], [7.25, 5.4, 3.46], [10.64, 3.95, 8.08], [10.47, 5.83, 9.72], [6.53, 7.98, 2.43], [7.9, 4.45, 5.92], [8.78, 7.46, 10.66], [0.63, 3.15, 10.44], [5.41, 8.09, 10.71], [9.5, 10.08, 9.2], [4.28, 4.83, 6.24], [10.48, 5.69, 6.43], [10.04, 7.43, 8.08], [5.45, 0.55, 3.18], [5.28, 6.67, 4.69], [0.3, 8.33, 10.32], [2.36, 3.03, 5.81], [4.23, 6.51, 1.67], [8.68, 4.57, 1.48], [2.01, 8.43, 5.83]], "Si": [[4.31, 1.2, 9.68], [10.07, 7.49, 9.72], [7.28, 4.8, 7.36], [9.89, 3.96, 2.49], [5.28, 6.68, 0.4], [3.06, 5.18, 10.18], [6.46, 0.91, 4.43], [1.85, 8.04, 10.0], [8.75, 10.52, 7.81], [10.76, 0.71, 5.6], [6.15, 7.93, 3.97], [10.07, 5.65, 8.04], [7.13, 4.91, 1.94], [9.81, 0.29, 10.29], [4.99, 6.32, 6.25], [10.52, 8.18, 3.01], [4.39, 10.32, 3.4], [1.32, 3.35, 0.88], [3.03, 4.36, 5.18], [2.99, 8.59, 7.09], [10.37, 3.06, 9.44]], "Y": [[5.88, 10.37, 7.54], [9.19, 0.36, 2.34], [3.22, 1.0, 6.12], [1.91, 10.98, 1.24], [7.2, 2.07, 9.76], [8.88, 6.22, 4.74]]}}, "density": {"method": "The volume that VASP's r²SCAN+rVV10 gave after the learned potential's quench.", "known_error": "It was 4% from the measured density (root mean square) in 45 oxide glasses and dense films.", "g_per_cm3": 3.03}, "thermal_conductivity": {"method": "Calculated by the harmonic theory of Allen and Feldman, in r²SCAN+rVV10 without spin, by our plane-wave PAW DFT code. That relaxed the cell's atoms again at its volume, to 0.003 eV/Å, and found its force constants by perturbation theory, at 500 eV and Γ. They were interpolated to 4×4×4 wavevectors, with the long-ranged forces of the Born charges. A mode's diffusivity sums its couplings to the others by the heat flux, and we gave that sum's delta function a Gaussian's standard deviation of 1.3 meV, which is four spacings of the lower half of the modes. The modes have Bose–Einstein statistics, and the structure is frozen at every temperature. Anharmonicity, the long free paths of sound waves, any electrons' heat and a film's interfaces are left out.", "known_error": "It usually reads low, and it failed its check on films. For about 55 bulk oxide glasses at room temperature, it gave a median 0.8 of the measured value, and 0.65 to 1.1 for eight in ten. About a quarter of those were measured as diffusivities, which we multiplied by our own heat capacities. For 19 oxide and nitride films the median was 0.8 too, but that range was 0.5 to 1.6, and it predicted the changes between one laboratory's films no better than assuming none. In–Zn and In–Ga–Zn oxides read 0.45 to 0.75, and no oxide of Hf or Zr could be checked. Other temperatures are nearly unchecked, and the cold values can be much lower still, as Si₃N₄'s was at 100 K.", "at_300_k_w_per_m_k": 0.863, "along_x_y_and_z_at_300_k_w_per_m_k": [0.983, 0.832, 0.772], "by_temperature_w_per_m_k": {"100 K": 0.438, "150 K": 0.608, "200 K": 0.723, "250 K": 0.804, "300 K": 0.863, "400 K": 0.941, "500 K": 0.988, "600 K": 1.02}}, "dielectric_response": {"method": "Perturbation theory in r²SCAN+rVV10 by our DFT code, on a shifted 2×2×2 mesh, with the ions' part from the harmonic modes at Γ. One soft mode can dominate that part in a cell.", "known_error": "These weren't themselves checked against measurements. In 356 oxide cells both constants were a median 2% above those of a method in VASP, whose static constant erred by about 25% against measured oxides. That one was 1.6 to 1.8 times too high for five of nine films with much La or Zr, and only 0.4 to 0.6 of the four highest measured constants, those of Nb₂O₅, SrTa₂O₆, LaLuO₃ and a bismuth borate.", "electronic_dielectric_constant": 2.63, "static_dielectric_constant": 7.85, "mean_born_charges_e": {"Mg": 2.04, "O": -1.77, "Si": 3.12, "Y": 3.6}}, "run_times": ["r²SCAN+rVV10 relaxation, perturbation theory with a field and Allen–Feldman sums in our DFT code (102 atoms): 540 s on 16 vCPUs (AMD EPYC)."]}